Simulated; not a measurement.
{"formula": "PbAs2O6", "space_group": "P-31m", "property": "point defect", "of": {"defect": "Pb vacancy"}, "method": {"name": "r²SCAN supercell at one k-point, searched from several starting structures in PBEsol, corrected for its size, and set against HSE06's band edges", "program": "VASP 6.6.1, with our DFT code for the band edges and the permittivity, and pydefect 0.10.1 for the correction", "known_error": "This sort of defect wasn't checked systematically, but donors' levels deeper than 0.1 eV were 0.4 eV from measured ones on average, and anion vacancies' 0.6 eV, and localised holes were up to 0.8 eV too deep; formation energies were 0.5 eV off for Schottky and Frenkel pairs, nearly all in halides, and a like calculation of neutral oxygen vacancies was 0.8 eV off."}, "notes": ["Charges from +2 to −2 were calculated, in a supercell of 72 atoms whose images lie 9.8 Å apart. There, at one mean-value k-point, away from Γ, VASP relaxed 22 defect structures with PBEsol, and then, with r²SCAN, the best at each charge that the defect held. A relaxation stops, often at its first step in the second functional, once it is predicted to gain under 4 meV more in the first or 8 meV in the second, and that gain is counted. One that runs out of steps may have up to 50 meV left. The size correction (after Kumagai and Oba) uses a static permittivity of 15 to 26 by axis.", "At a charge of 0 or above, the vacancy's holes can bond the anions around it in many ways. So further starting structures brought those anions together, or moved one towards the empty site. The most promising new structures, if any, were also relaxed in r²SCAN, and count where it finds them clearly lower. A still lower one isn't ruled out.", "Each charge's spin was chosen at a k-point that splits degenerate levels, and in PBEsol unless another came close there, so a higher one may be the true one. Only the nearest neighbours are listed, so longer bonds may be left out. In such a compound of Pb, HSE06's gap may be too wide as well as too narrow, and the levels' depths err with it. The edges' error also passes into the formation energies of charged states, and of those with a shallow or localised carrier.", "The remaining notes are on the crystal's structure and ground state.", "The gap in r²SCAN is typically 20 to 30% too narrow, by our tests.", "With spin–orbit coupling a gap in r²SCAN is usually too narrow, so it needn't be nearer the real one than the gap without."], "caution": "Some of these results are doubtful; see the notes after them.", "values": {"host_band_gap_eV": 3.86, "stable_charges": null, "transition_levels": [{"charges": "0/-1", "above_valence_band_eV": null, "below_conduction_band_eV": null}, {"charges": "-1/-2", "above_valence_band_eV": 0.33, "below_conduction_band_eV": 3.53, "kind": "hole localised at the defect"}], "formation_energy_with_fermi_level_at_valence_band_top_eV": {"+2": null, "0": null, "-1": 4.08, "-2": 4.4}, "formation_energy_with_fermi_level_in_mid_gap_eV": 0.54, "growth_for_these_energies": {"favours_the_defect": "most", "chemical_potentials_from_elements_at_0_K_eV": {"Pb": -2.91}, "in_equilibrium_with": ["O₂ gas at 1000 K and 1 bar", "solid AsO₂ from the Materials Project"]}, "opposite_growth": {"chemical_potentials_from_elements_at_0_K_eV": {"Pb": -1.65}, "in_equilibrium_with": ["solid Pb₃(AsO₄)₂ from the Materials Project", "solid As₂O₃ from the Materials Project"], "adds_to_formation_energy_eV": 1.26}, "unpaired_electrons": {"-1": 1, "-2": 0}, "capture_of_a_carrier": {"charge_before": -1, "captures": "electron", "zero_phonon_line_eV": 3.53, "relaxation_energy_eV": 1.29, "mean_phonon_energy_meV": 63, "huang_rhys_factor": 20.5, "classical_barrier_to_nonradiative_capture_eV": 0.97, "emission_peak_if_radiative_eV": 2.24, "emission_width_at_300_K_eV": 0.73}}, "structure": {"cell": {"a": 4.889, "c": 5.528}, "sites": [["Pb", "1a", 0, 0, 0], ["As", "2d", "1/3", "2/3", 0.5], ["O", "6k", 0.3841, 0, 0.3127]], "relaxed_in": "r²SCAN", "starting_structure": "a calculated one from the Materials Project"}, "ground_state": {"method": "r²SCAN", "program": "our DFT code", "energy_above_hull_meV_per_atom": 0, "magnetic_order": "none"}, "notes_on_the_results": {"notes": ["Aligned by the mean electrostatic potential, HSE06's valence-band top lies 0.49 eV below r²SCAN's, and its conduction-band bottom 0.39 eV above r²SCAN's, whose gap is 2.99 eV with the supercell's settings. These values leave out spin–orbit coupling, which narrows the ground state's gap by 0.17 eV. Unless it is said below, a deep level stays put while those edges move, so its depth changes by that edge's shift.", "The level (0/−1) isn't given: a further hole may well be held like the one before it, but this method can't show how deeply. At the level (−1/−2) the hole is localised on a single O (one with 2 As neighbours). Its energy is taken from the orbital that it empties, in the distorted cell with that orbital filled, since r²SCAN would spread it out, and moves with the valence-band top from r²SCAN to HSE06.", "At a charge of −2, its 6 nearest O (at first 2.55 Å away) move by under 0.05 Å on average. At a charge of +2, with two unpaired electrons and 99% of the atoms' spin on two O, one O atom nearby moves 1.6 Å towards the site, and then has 1 O at 1.22 Å, while one other O atom moves 1.5 Å towards the site. At a charge of −1 the defect has the localised hole. 80% of its orbital is on one O. The O's 2 bonds to As, of 1.81 Å, lengthen by 0.14 Å.", "At a charge of −1 the defect can capture an electron from the conduction-band bottom, which frees 3.53 eV. The atoms then move, by 2.7 amu^½ Å in mass-weighted distance, and give 1.29 eV to phonons, so the emission peaks at 2.24 eV. Of that relaxation, 0.34 eV is the correction for the cell's size, mostly for the ions' polarisation beyond it. The motion and its forces are only those within the cell. By the forces that set off that motion, the phonons' mean energy is 63 meV, and so the Huang–Rhys factor is 20. That makes the band 0.67 eV wide at half its height in the cold, and 0.73 eV at 300 K. The two states' parabolas cross 0.97 eV up, which is the classical barrier to capture without light. Any error in HSE06's gap passes into these energies. Stiff modes rule the phonons' mean energy, so the Huang–Rhys factor is a lower bound. The electron is taken from its band's edge, though by this method it first traps itself in this crystal, by 0.31 eV, which would lower the zero-phonon line by as much. In our tests in GaN, this method's emission peaks were 0.15 to 0.9 eV too low.", "Where this defect's charge is +2 or +1, an atom has left its site, or a carrier lies some way off, so the defect has no clear centre. The size correction's point charge is then put at whichever of several places, among the defect's parts, makes the correction largest. One point charge describes so extended a defect only roughly, so those energies and their levels are less sure.", "Whether a charge more positive than 0 is stable isn't known, since that turns on an energy that this method can't give.", "These numbers aren't settled, and are only for information. The charges that came out stable are +2, −1 and −2. With the Fermi level at the valence-band top, the formation energy came out at 4.03 eV at a charge of +1 and 4.05 eV or less at 0. A bound isn't a run's energy, but that of the next charge with a weakly bound carrier added.", "O₂ is taken as no richer than at 1000 K and 1 bar, and all else is at 0 K. With the Fermi level less than 1.66 eV below the conduction-band bottom its energy is below zero, so it would form until it had pushed the Fermi level back.", "At one or more charges, the potentials at the distant atoms, on which the correction for the supercell's size is aligned, disagree among themselves. So that correction is unusually uncertain there, and the values that it's likeliest to spoil aren't given."]}, "run_times": {"this_property": ["Our DFT code, r²SCAN single point (9 atoms, 81 k-points): 6 s on 4 vCPUs (Intel Xeon).", "Our DFT code, HSE06 single point with band energies (9 atoms, 4×4×4 k-mesh, bands at 1 k-point): 9 s on 16 vCPUs (Intel Xeon).", "Our DFT code, r²SCAN single point with band energies (9 atoms, 6×6×6 k-mesh, bands at 4 k-points): 6 s on 4 vCPUs (Intel Xeon).", "Our DFT code, r²SCAN DFPT Γ-point phonons, permittivity and Born charges with their ground state (9 atoms, 81 k-points, further k-points of its own for the field's response): 8 s on 16 vCPUs (AMD EPYC).", "pydefect, finite-size charge corrections, 23 runs: 1 to 4 s each on 4 vCPUs, summing to 61 s.", "Its runs, timed or not, include those on the perfect crystal, and any on an element, but not those behind its hull of competing phases."]}}